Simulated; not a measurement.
{"formula": "Mg4RhAu2", "space_group": "R-3m", "property": "optical response and colour of a metal", "method": {"name": "r²SCAN", "program": "dft", "known_error": "In our tests on 21 metals, its reflectance near 633 nm missed the measured one by 4 percentage points in the median, but by 19 to 28 in copper, TiN and AuAl₂, and in an earlier test by 38 in VN."}, "notes": ["The spectrum is that of independent particles, without local fields or spin–orbit coupling. The free electrons' damping isn't calculated, but taken as 0.1 eV. The transitions between bands are smeared by 0.1 eV, and their lifetimes, which would smooth peaks and dips, are left out.", "A reflectance is a flat surface's at normal incidence, and the colour is that of its mirror reflection in daylight. They and ε are means over polarisations. The film is free-standing and has that mean ε, and the sunlight is AM1.5G. The sphere is far smaller than the wavelength, and a value for a range is a mean over photon energy.", "r²SCAN puts the filled d bands of Au too high, so any transitions from them begin too low, in a true metal by some tenths of an eV.", "The lowest plasmon is taken as the first energy at which ε₁ rises through zero with an ε₂ under 2, or under 5 if that zero is sharp. The strongest peak of energy loss can lie far higher. Over 8 eV ε₁ often grazes zero, so the plasmon can be many eV wide, and another zero could have counted. Its energy hasn't been tested against measurement."], "structure": {"cell": {"a": 4.481, "c": 22.013}, "sites": [["Mg", "6c", 0, 0, 0.1263], ["Mg", "6c", 0, 0, 0.376], ["Rh", "3a", 0, 0, 0], ["Au", "6c", 0, 0, 0.2518]], "relaxed_in": "r²SCAN", "starting_structure": "a calculated one from the Alexandria database"}, "values": {"unscreened_plasma_energy_of_free_electrons_eV": 5.35, "least_unscreened_plasma_energy_over_polarisations_eV": 4.64, "polarisation_of_plasmon_and_onset": "across c", "lowest_plasmon_eV": 8.9, "interband_onset_eV": null, "reflectance_percent": {"450 nm": 56, "550 nm": 65, "633 nm": 64, "650 nm": 63}, "permittivity_at_633_nm": {"ε1": -9.4, "ε2": 19}, "interband_ε2": {"0.5 eV": 44, "0.75 eV": 42, "1 eV": 28, "1.25 eV": 23, "1.5 eV": 25, "2 eV": 18, "3 eV": 9.3, "5 eV": 4.2}, "plasmonic_quality_−ε1/ε2_at_633_nm": 0.49, "colour_CIELAB": {"L*": 84, "a*": -3, "b*": 6, "C*": 7}, "sunlight_absorbed_by_an_opaque_piece_percent": 33, "daylight_through_a_10_nm_film_percent": 26, "width_of_hyperbolic_range_eV": 0.0, "absorption_of_a_small_sphere_in_water_um2_per_um3": {"400 to 700 nm": 20, "700 to 1350 nm": 5.2}, "mean_interband_ε2_from_800_to_2500_nm": 32}, "ground_state": {"method": "r²SCAN", "program": "dft", "energy_above_hull_meV_per_atom": 5, "magnetic_order": "none"}, "notes_on_the_results": {"notes": ["The free electrons' plasma energy is 5.35 eV (5.7 across c and 4.6 along c). The plasmon is given for light polarised across c, where the crystal conducts best. With the transitions between bands, the lowest plasmon lies at 8.90 eV, where that polarisation's ε₁ rises through zero and ε₂, with the free electrons' part, is 1.9.", "Up to 8 eV, the mean ε₂ of the transitions between bands has a local peak of 4.3 at 5.1 eV. For light polarised across c, the ε₂ of the transitions between bands is already over 1 at 0.3 eV, the lowest energy that is looked at, so no onset is given. A clear window, in which it stays under 1 just above the plasmon, is looked for only where the plasmon lies under 5 eV.", "At 633 nm, depending on the polarisation, it reflects 67% across c and 58% along c, a contrast of 9 points.", "Between 0.5 and 5 eV, a small sphere of it in water absorbs with its most prominent peak at 4.41 eV, where its cross-section for each volume is 127 μm² per μm³ and ε is −2.5 + 3.2i. The sphere's plasmon needs ε₁ near −3.5 and a small ε₂."]}, "run_times": {"this_property": ["r²SCAN single point with independent-particle optics (7 atoms, 500 k-points, 92 bands, k·p interpolation between the k-points): 41 s on 4 vCPUs (AMD EPYC)."]}}